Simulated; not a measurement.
{"formula": "LaYIn", "space_group": "I4mm", "property": "orbital make-up of the electronic states", "method": {"name": "r²SCAN, with Löwdin's projections of the states", "program": "our DFT code", "known_error": "In our tests on 61 crystals, our DFT code and VASP agreed within 0.05 eV on a centre and 1 point on a share nine times in ten, but another choice of orbitals often changes a share by 10 to 60% of itself, and typically moves a centre by 0.1 eV, or by 0.3 for an early metal's d and 0.7 for a metal's p."}, "notes": ["Our DFT code projects the states on free atoms' orbitals, made orthogonal by Löwdin's method, and our own script averages over energy, so counts and shares are approximate.", "A shell's centre is the mean energy of the middle 80% of its filled states, over all its element's atoms, and its marks are the means around their 10% and 90% points. Its count includes its share of the bonds, so a formally empty shell has one too.", "Energies are from the Fermi level, and states are counted down to −12 eV, or −17 for La 5d, Y 4d, In 5s and In 5p. A shell may have gaps between its marks, so its centre is a mean and needn't be a level. Weight in a distant band can pull a mark far out, and the centre too.", "Densities of states are of both spins, and are converged to about 5%, except beside narrow peaks and in dips. Those at the Fermi level are averaged over about 0.1 eV, so beside a steep edge they take in its tail.", "The rest of the states lies in shells that aren't named, such as most elements' outer s, or in no orbital, as between the atoms. Most metals' empty p shells aren't projected on, so their neighbours' counts and shares take in part of that weight.", "The d shells of La and Y are wide enough to take in part of the neighbours' states, so their weight in the filled states and at the Fermi level can be too high.", "The f shell of La is empty in the free atom, so its count is mixed in from other states, and its weight in the filled states and at the Fermi level depends much on the projection.", "These states are calculated without spin–orbit coupling, which would split In 5p."], "caution": "The crystal's structure or ground state is in some doubt; see the notes after the results.", "structure": {"cell": {"a": 3.896, "c": 12.533}, "sites": [["La", "2a", 0, 0, 0], ["Y", "2a", 0, 0, 0.3013], ["In", "2a", 0, 0, 0.6679]], "relaxed_in": "r²SCAN", "starting_structure": "a calculated one from the Alexandria database"}, "values": {"filled_shells": {"La 5d": {"electrons_per_atom": 2.2, "centre_eV": -1.25, "lower_mark_eV": -3.8, "upper_mark_eV": -0.3}, "La 4f": {"electrons_per_atom": 0.1, "centre_eV": -0.8, "lower_mark_eV": -2.3, "upper_mark_eV": -0.2}, "Y 4d": {"electrons_per_atom": 1.9, "centre_eV": -1.29, "lower_mark_eV": -4.1, "upper_mark_eV": -0.3}, "In 5s": {"electrons_per_atom": 1.2, "centre_eV": -5.54, "lower_mark_eV": -6.5, "upper_mark_eV": -3.3}, "In 5p": {"electrons_per_atom": 2.2, "centre_eV": -1.61, "lower_mark_eV": -3.6, "upper_mark_eV": -0.4}}, "states_at_the_fermi_level_per_eV_per_atom": 0.58, "mean_states_per_eV_per_atom_in_ranges_from_the_fermi_level": {"−1.5 to 0 eV": 0.95, "−0.3 to 0 eV": 0.59, "0 to 0.3 eV": 0.48, "0 to 1.5 eV": 1.23}, "shares_at_the_fermi_level_percent": {"La 5d": 34, "Y 4d": 32, "In 5p": 20, "La 4f": 4, "In 5s": 1, "the rest": 10}, "states_at_the_fermi_level_per_eV_per_atom_of_its_element": {"La 5d": 0.58, "La 4f": 0.062, "Y 4d": 0.56, "In 5s": 0.01, "In 5p": 0.35}}, "ground_state": {"method": "r²SCAN", "program": "our DFT code", "energy_above_hull_meV_per_atom": 86, "magnetic_order": "antiferromagnetic"}, "notes_on_the_results": {"notes": ["Within 1.5 eV of the Fermi level the density of states, per eV and atom and averaged over about 0.1 eV, is highest (2.19) at the upper end of that range. Within 1.5 eV of the Fermi level it is lowest (0.44) at +0.20 eV.", "The remaining notes are on the crystal's structure and ground state.", "The crystal's relaxation moved far from the starting structure.", "Only some starts reach its moments, and DFT often gives such a metal moments that the real one lacks, so this one's may not be real."]}, "run_times": {"this_property": ["Our DFT code, r²SCAN single point with density of states (6 atoms, 243 k-points, 1,734-point k-mesh for the density of states, spin-polarised): 13 s on 16 vCPUs (AMD EPYC)."]}}